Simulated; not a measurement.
{"formula": "In7Te10", "space_group": "R32", "property": "Seebeck coefficient against doping and temperature", "of": {"carriers": "holes"}, "method": {"name": "Boltzmann equation at a constant relaxation time, on r²SCAN's bands with spin–orbit coupling and without rVV10", "program": "The DFT code and BoltzTraP2 26.3.1", "known_error": "In our only tests with gaps over 1 eV in r²SCAN, on three oxides and TiCoSb, whose gaps reach 2.2 eV, it fell short of all 14 measured coefficients, typically by a third. Our checks add no k-points between the lines that a note describes, so a value can occasionally be off by several times what they show, above all where many bands cross near an edge, as in a supercell."}, "notes": ["Each mass is that of one parabolic band with as many holes and the same conductivity or Seebeck coefficient. Those are of the holes alone, and count the undoped crystal's own among them.", "The values without an axis are for grains of all orientations side by side.", "While one sign of carrier conducts, the coefficient depends on how the relaxation time changes with energy, and not on its length. The second set of values has scattering in proportion to the density of states, which in doped crystals missed measurements by more, nearly always falling short, and sometimes had the wrong sign.", "The highest power factor is sought among the dopings of 10¹⁷ to 10²¹ per cm³ that give the coefficient the carriers' own sign, and leave the Fermi level within 0.5 eV of the gap.", "Doping only moves the Fermi level in the static crystal's bands, which is crude at 10²¹ per cm³. Phonon drag and polarons are left out, and whether the crystal can be so doped or so heated isn't calculated.", "The remaining notes are on the crystal's structure and ground state.", "The gap in r²SCAN+rVV10 is typically 20 to 30% too narrow, by our tests.", "With spin–orbit coupling a gap in r²SCAN+rVV10 is usually too narrow, so it needn't be nearer the real one than the gap without."], "caution": "Some of these results are doubtful; see the notes after them.", "structure": {"cell": {"a": 14.998, "c": 19.016}, "sites": [["In", "6c", 0, 0, 0.073], ["In", "18f", -0.001, 0.5789, 0.2512], ["In", "18f", 0.0833, 0.8884, 0.2699], ["Te", "6c", 0, 0, 0.3362], ["Te", "9d", 0.402, 0, 0], ["Te", "9e", 0.8366, 0, 0.5], ["Te", "18f", 0.0297, 0.5642, 0.398], ["Te", "18f", 0.0444, 0.1933, 0.1299]], "relaxed_in": "r²SCAN+rVV10", "starting_structure": "a measured one from the Crystallography Open Database"}, "values": {"net_doping_per_cm3": [1e+18, 1e+19, 1e+20, 1e+21], "seebeck_coefficient_microvolt_per_K": {"300 K": [598, 400, 209, 11], "600 K": [649, 450, 251, 38], "900 K": [604, 473, 274, 69]}, "seebeck_coefficient_with_scattering_by_density_of_states_microvolt_per_K": {"300 K": [538, 342, 168, 29], "600 K": [634, 436, 242, 47], "900 K": [608, 468, 271, 68]}, "seebeck_coefficient_by_axis_microvolt_per_K": {"a": {"300 K": [632, 434, 237, 20], "600 K": [666, 467, 266, 44], "900 K": [615, 481, 282, 66]}, "c": {"300 K": [566, 369, 179, -8], "600 K": [625, 427, 228, 26], "900 K": [586, 460, 262, 76]}}, "conductivity_over_relaxation_time_1e18_per_ohm_m_s": {"300 K": [0.012, 0.12, 1.1, 6.6], "600 K": [0.0088, 0.087, 0.84, 5.3], "900 K": [0.0072, 0.068, 0.65, 4.4]}, "conductivity_over_relaxation_time_by_axis_1e18_per_ohm_m_s": {"a": {"300 K": [0.0085, 0.086, 0.87, 6.9], "600 K": [0.0076, 0.076, 0.75, 5.5], "900 K": [0.0067, 0.063, 0.61, 4.4]}, "c": {"300 K": [0.019, 0.19, 1.6, 6.1], "600 K": [0.011, 0.11, 1.0, 5.0], "900 K": [0.0083, 0.078, 0.74, 4.4]}}, "undoped_seebeck_coefficient_microvolt_per_K": {"600 K": -355, "900 K": -237}, "undoped_seebeck_coefficient_with_scattering_by_density_of_states_microvolt_per_K": {"600 K": -401, "900 K": -160}, "undoped_seebeck_coefficient_by_axis_microvolt_per_K": {"a": {"600 K": -344, "900 K": -216}, "c": {"600 K": -370, "900 K": -269}}, "undoped_conductivity_over_relaxation_time_1e18_per_ohm_m_s": {"600 K": 3.5e-05, "900 K": 0.0029}, "undoped_conductivity_over_relaxation_time_by_axis_1e18_per_ohm_m_s": {"a": {"600 K": 3e-05, "900 K": 0.0026}, "c": {"600 K": 4.4e-05, "900 K": 0.0035}}, "undoped_carriers_of_each_sign_per_cm3": {"600 K": 1400000000000000.0, "900 K": 1.6e+17}, "fermi_level_below_the_valence_band_top_eV": {"300 K": [-0.12, -0.06, 0.01, 0.14], "600 K": [-0.29, -0.17, -0.05, 0.14], "900 K": [-0.48, -0.3, -0.12, 0.12]}, "conductivity_mass_in_electron_masses": {"300 K": [2.4, 2.4, 2.5, 4.2], "600 K": [3.2, 3.2, 3.4, 5.3], "900 K": [4.2, 4.2, 4.3, 6.4]}, "seebeck_mass_in_electron_masses": {"300 K": [2.2, 2.2, 2.2, 0.38], "600 K": [1.7, 1.7, 1.6, 0.64], "900 K": [1.3, 1.3, 1.3, 0.79]}, "highest_power_factor_over_relaxation_time_1e10_W_per_m_K2_s": {"300 K": 5.1, "600 K": 5.8, "900 K": 5.8}, "doping_at_that_power_factor_per_cm3": {"300 K": 2e+20, "600 K": 2e+20, "900 K": 2e+20}, "seebeck_coefficient_at_that_power_factor_microvolt_per_K": {"300 K": 175, "600 K": 194, "900 K": 196}, "gap_of_these_bands_eV": 1.26}, "ground_state": {"method": "r²SCAN+rVV10", "program": "dft", "energy_above_hull_meV_per_atom": 0, "magnetic_order": "none"}, "notes_on_the_results": {"notes": ["The undoped crystal's own electrons and holes change the coefficient by 10 μV/K or more up to 10¹⁸ per cm³ at 900 K, and the second set's often at heavier doping and lower temperature too. Those values hang on the gap, and on giving electrons and holes the same relaxation time. r²SCAN usually makes a gap too narrow. In the DFT code and without spin–orbit coupling, HSE06 gives these bands a gap of 1.72 eV.", "The bands have a gap of 1.26 eV, against a gap of 1.37 eV without spin–orbit coupling.", "Within 0.3 eV of their top, the valence bands have maxima at Γ (one valley) and at Γ (one valley, 0.14 eV lower).", "The sums count the calculated bands' states within 1.2 eV of the band edges, with BoltzTraP2's limit on the Fermi function's argument (fd._FD_XMAX) set to 60. For the second set, our script finds the mean squared velocity at each energy in bins of 0.005 meV, on up to eight randomly shifted k-meshes.", "BoltzTraP2 interpolated the bands from 481 k-points that symmetry leaves distinct, and misses further points near the edges by about 1 meV. The crystal's lattice planes lie up to 10.7 Å apart, so each k-point near a band edge was put on a line of 16 across the zone, at right angles to those planes. As a check, the sums were repeated with lines of half as many, with other random shifts. That changes the given tables of Seebeck coefficients and conductivities by 2% or less, with a coefficient's size taken as at least 86 μV/K and at most 500.", "The undoped values hang on the gap, and the coefficient above all on the assumption that electrons and holes have the same relaxation time. At 600 K they hold only for a perfect crystal, since a real one's defects can outnumber so few carriers. At 300 K so few carriers cross the gap that they aren't given.", "The remaining notes are on the crystal's structure and ground state.", "The ground state's band edges weren't searched for again with spin–orbit coupling, so its gap with that may be too wide."]}, "run_times": {"this_property": ["r²SCAN single point, 2 runs (34 atoms): 18 s (3×3×3 k-mesh) and 24 s (32 k-points) on 16 vCPUs.", "r²SCAN single point with band energies, 3 runs (34 atoms, 3×3×3 k-mesh): from 35 s (bands at 15 k-points) to 56 s (bands at 32 k-points) on 16 vCPUs (AMD EPYC), summing to 2.1 min.", "r²SCAN+SOC single point with band energies, 4 runs (34 atoms, 3×3×3 k-mesh): from 2.1 min (bands at 11 k-points) to 9.5 min (bands at 80 k-points) on 16 vCPUs (AMD EPYC), summing to 21 min.", "r²SCAN+SOC single point with band energies, 5 runs (34 atoms, 3×3×3 k-mesh): from 9.3 min (bands at 72 k-points) to 22 min (bands at 73 k-points) on 16 vCPUs (Intel Xeon), summing to 81 min.", "BoltzTraP2, band interpolation and Boltzmann transport, 2 runs (34 atoms, 46 bands): 23 s (278 irreducible k-points) and 25 s (481 irreducible k-points) on 4 vCPUs (Intel Xeon).", "BoltzTraP2, band interpolation and search for valleys (34 atoms, 46 bands, 125 irreducible k-points): 4 s on 4 vCPUs (AMD EPYC).", "Together these used 28 vCPU-hours."]}}